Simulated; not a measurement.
{"formula": "LiPaPd2As2", "space_group": "P-3m1", "property": "orbital make-up of the electronic states", "method": {"name": "r²SCAN, with Löwdin's projections of the states", "program": "our DFT code", "known_error": "In our tests on 61 crystals, our DFT code and VASP agreed within 0.05 eV on a centre and 1 point on a share nine times in ten, but another choice of orbitals often changes a share by 10 to 60% of itself, and typically moves a centre by 0.1 eV, or by 0.3 for an early metal's d and 0.7 for a metal's p."}, "notes": ["Our DFT code projects the states on free atoms' orbitals, made orthogonal by Löwdin's method, and our own script averages over energy, so counts and shares are approximate.", "A shell's centre is the mean energy of the middle 80% of its filled states, over all its element's atoms, and its marks are the means around their 10% and 90% points. Its count includes its share of the bonds, so a formally empty shell has one too.", "Energies are from the valence-band top, and states are counted down to −12 eV, or −17 for Pa 6d, As 4s and As 4p. A shell may have gaps between its marks, so its centre is a mean and needn't be a level. Weight in a distant band can pull a mark far out, and the centre too.", "In reality the 5f states of Pa are much changed by spin–orbit coupling and by correlation, which are left out, so their figures are only a rough guide.", "The shares of the highest filled and the lowest empty state are means over any states that are degenerate with them. Those within 0.3 eV can differ, since a flatter band nearby can outweigh that state.", "The rest of the states lies in shells that aren't named, such as most elements' outer s, or in no orbital, as between the atoms. Most metals' empty p shells aren't projected on, so their neighbours' counts and shares take in part of that weight.", "The d shell of Pa is wide enough to take in part of the neighbours' states, so its weight in the filled states can be too high.", "The remaining notes are on the crystal's structure and ground state.", "Few compounds of Pa have been made, so a missing competing phase is likelier than usual.", "The ground state's two gaps alone don't show whether spin–orbit coupling has inverted the bands.", "With spin–orbit coupling a gap in r²SCAN is usually too narrow, unless the bands are inverted, so it needn't be nearer the real one than the gap without."], "caution": "The crystal's structure or ground state is in some doubt; see the notes after the results.", "values": {"filled_shells": {"Pa 6d": {"electrons_per_atom": 3.1, "centre_eV": null, "lower_mark_eV": null, "upper_mark_eV": -0.7}, "Pa 5f": {"electrons_per_atom": 1.7, "centre_eV": -1.23, "lower_mark_eV": -4.1, "upper_mark_eV": -0.2}, "Pd 4d": {"electrons_per_atom": 9.4, "centre_eV": -3.14, "lower_mark_eV": -4.9, "upper_mark_eV": -1.2}, "As 4s": {"electrons_per_atom": 1.4, "centre_eV": -11.51, "lower_mark_eV": -12.0, "upper_mark_eV": -7.7}, "As 4p": {"electrons_per_atom": 3.6, "centre_eV": -3.65, "lower_mark_eV": -5.5, "upper_mark_eV": -0.7}}, "shares_within_0.3_eV_of_the_valence_band_top_percent": {"Pa 5f": 36, "Pd 4d": 29, "As 4p": 20, "Pa 6d": 11, "As 4s": 1, "the rest": 3}, "shares_within_0.3_eV_of_the_conduction_band_bottom_percent": {"Pa 5f": 90, "Pa 6d": 5, "Pd 4d": 2, "As 4p": 1, "the rest": 2}, "shares_of_the_highest_filled_state_percent": {"Pa 5f": 62, "Pd 4d": 20, "As 4p": 16, "the rest": 2}, "shares_of_the_lowest_empty_state_percent": {"Pa 5f": 91, "Pd 4d": 3, "As 4p": 1, "the rest": 5}}, "structure": {"cell": {"a": 4.233, "c": 6.672}, "sites": [["Li", "1a", 0, 0, 0], ["Pa", "1b", 0, 0, 0.5], ["Pd", "2d", "1/3", "2/3", 0.1605], ["As", "2d", "1/3", "2/3", 0.7409]], "relaxed_in": "r²SCAN", "starting_structure": "a calculated one from the Alexandria database"}, "ground_state": {"method": "r²SCAN", "program": "our DFT code", "energy_above_hull_meV_per_atom": 0, "magnetic_order": "none"}, "notes_on_the_results": {"notes": ["Part of Pa 6d lies far down, among the s bands, which pull its lower mark down to −9.8 eV, and can pull its centre too, which comes out at −3.51 eV, so neither is given as a value.", "The remaining notes are on the crystal's structure and ground state.", "In r²SCAN, a gap as narrow as this crystal's is often half the real one, or less."]}, "run_times": {"this_property": ["Our DFT code, r²SCAN single point with density of states (6 atoms, 320 k-points, 2,025-point k-mesh for the density of states): 47 s on 4 vCPUs (Intel Xeon)."]}}